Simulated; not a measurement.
{"formula": "Au6ZnSn", "space_group": "C2/m", "property": "plasma frequency and Fermi velocity", "method": {"name": "r²SCAN", "program": "The DFT code and BoltzTraP2 26.3.1", "known_error": "In our tests on 28 metals, its plasma frequencies missed the measured ones by 13% in the median and were mostly too high, most of all in the magnets Fe and FeSn, at 1.7 and 2.6 times the measured."}, "notes": ["BoltzTraP2 interpolated the bands from 1036 irreducible k-points. The sums over the Fermi surface are at 300 K, without spin–orbit coupling. The plasma frequency is Drude's, unscreened. All electrons are taken to have one mean free path λ, which isn't calculated. Correlations that make electrons heavier are left out."], "values": {"plasma_frequency_eV": 7.15, "rms_fermi_velocity_1e5_m_per_s": 10.1, "resistivity_times_mean_free_path_1e-16_ohm_m2": 10.2, "lowest_plasma_frequency_eV": 6.6, "highest_plasma_frequency_eV": 7.55, "resistivity_times_mean_free_path_along_best_axis_1e-16_ohm_m2": 9.34, "resistivity_times_mean_free_path_along_worst_axis_1e-16_ohm_m2": 11.7}, "structure": {"cell": {"a": 7.378, "b": 7.099, "c": 6.59, "beta": 121.7}, "sites": [["Au", "4i", 0.2782, 0, 0.4737], ["Au", "8j", 0.1053, 0.2183, 0.7517], ["Zn", "2a", 0, 0, 0], ["Sn", "2b", 0, 0.5, 0]], "relaxed_in": "r²SCAN", "starting_structure": "a calculated one from the Alexandria database"}, "ground_state": {"method": "r²SCAN", "program": "dft", "energy_above_hull_meV_per_atom": 62, "magnetic_order": "none"}, "notes_on_the_results": {"notes": ["The plasma frequency is 7.55 eV along b, 7.26 along a and 6.60 normal to the ab plane, with a root mean square of 7.15. On their own k-mesh, these sums have 0.35 states per eV and atom at the Fermi level.", "The resistivity times λ is 9.34 × 10⁻¹⁶ Ω m² along b, 9.82 along a and 11.7 normal to the ab plane, with a harmonic mean of 10.2."]}, "run_times": {"this_property": ["r²SCAN single point with band energies, 5 runs (8 atoms, 320 k-points): from 12 s (bands at 160 k-points) to 25 s (bands at 1,036 k-points) on 16 vCPUs (AMD EPYC), summing to 92 s.", "BoltzTraP2, band interpolation and Boltzmann transport, 3 runs (8 atoms, 4 bands): from 9 s (160 irreducible k-points) to 12 s (1,036 irreducible k-points) on 4 vCPUs (AMD EPYC), summing to 31 s.", "Together these used 27 vCPU-minutes."]}}